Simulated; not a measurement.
{"formula": "Bi6MgO8(SO4)2", "space_group": "C2", "property": "point defect", "of": {"defect": "Gd on Bi's site", "site": ["Bi", "4c", 0.0221, 0, 0.6947]}, "method": {"name": "HSE06 supercell at one k-point, with the atoms held where r²SCAN left them after a search in PBEsol, and corrected for its size, with the 4f electrons of Gd held in the core, as many as Gd³⁺ has", "program": "VASP 6.6.1, with our DFT code for the band gap and the permittivities, and pydefect 0.10.1 for the correction", "known_error": "This sort of defect wasn't checked systematically, but donors' levels deeper than 0.1 eV were 0.3 eV from measured ones on average, and anion vacancies' 0.5 eV; any level at which the 4f shell of Gd gains or loses an electron is missing, and so is any charge that needs one."}, "notes": ["An electron that might trap itself beside it wasn't sought.", "The remaining notes are on the crystal's structure and ground state.", "With spin–orbit coupling a gap in r²SCAN is usually too narrow, so it needn't be nearer the real one than the gap without."], "caution": "Some of these results are doubtful; see the notes after them.", "values": {"stable_charges": null, "transition_levels": null}, "structure": {"cell": {"a": 15.557, "b": 5.543, "c": 11.347, "beta": 131.85}, "sites": [["Bi", "4c", 0.0221, 0, 0.6947], ["Bi", "4c", 0.1535, 0.5054, 0.6457], ["Bi", "4c", 0.1608, 0.5787, 0.9906], ["Mg", "2a", 0, 0.9898, 0], ["S", "4c", 0.142, 0.4674, 0.2733], ["O", "2b", 0, 0.2774, 0.5], ["O", "2b", 0, 0.7558, 0.5], ["O", "4c", 0.0696, 0.4965, 0.3145], ["O", "4c", 0.093, 0.9313, 0.9436], ["O", "4c", 0.1061, 0.2437, 0.1776], ["O", "4c", 0.1192, 0.6775, 0.1723], ["O", "4c", 0.1622, 0.7286, 0.8111], ["O", "4c", 0.1729, 0.2339, 0.8141], ["O", "4c", 0.2348, 0.9551, 0.5871]], "relaxed_in": "r²SCAN", "starting_structure": "a guess, made by putting other elements into another crystal's structure, and relaxing or resizing it with learned potentials"}, "ground_state": {"method": "r²SCAN", "program": "our DFT code", "energy_above_hull_meV_per_atom": 0, "magnetic_order": "none"}, "notes_on_the_results": {"notes": ["Charges from +2 to −2 were calculated, in a supercell of 75 atoms whose images lie 11.3 Å apart. There, at one mean-value k-point, away from Γ, VASP relaxed 19 defect structures with PBEsol, and then, with r²SCAN, the best at each charge that the defect held. A relaxation stops, often at its first step in the second functional, once it is predicted to gain under 4 meV more in the first or 8 meV in the second, and that gain is counted. One that runs out of steps may have up to 50 meV left. The size correction (after Kumagai and Oba) uses a static permittivity of 13 to 28 by axis. Of three sites it is on the one that is lowest at a charge of 0, by 0.03 and 0.26 eV in PBEsol. Its other charges were started only there, and on another site its levels may differ.", "VASP then ran HSE06 on three of the defect's structures and on the perfect cell, with the atoms held. Those are the states that were stable in r²SCAN or might become so, and the hybrid hasn't tested any other charge. The valence-band top is the perfect cell's highest level, moved by r²SCAN's step from its k-point to the true top, and the gap of 4.3 eV is HSE06's by our DFT code. These values leave out spin–orbit coupling, which narrows the ground state's gap by 0.33 eV.", "Its levels in HSE06 aren't settled, since the study in r²SCAN, with self-interaction taken out, traps a hole on it, and the hybrid binds it less than that study does, and by under 0.6 eV if at all, on a structure from that study.", "Counting from the valence-band top, the study from r²SCAN's energies, in the same gap, has (+2/+1) unsettled at 0.14 eV; (+1/0) at 0.70 eV. That study's energy at a charge of +1 isn't plain r²SCAN's, whose self-interaction tends to spread a carrier. The trapped hole's energy is taken from its orbital, as calculated in the same structure without that carrier. Not all of that study's levels are settled.", "These further numbers aren't settled. By HSE06's own states, at +2, +1 and 0, the metastable (+1/0) lies 0.26 eV above the valence-band top, and (+2/0) lies 0.49 eV above the valence-band top.", "The remaining notes are on the crystal's structure and ground state.", "Without spin–orbit coupling, a wide gap in r²SCAN of an oxide of Bi is typically within about 10% of the measured edge of absorption."]}, "run_times": {"this_property": ["Our DFT code, r²SCAN single point (25 atoms, 24 k-points): 19 s on 4 vCPUs (Intel Xeon).", "Our DFT code, HSE06 single point with band energies (25 atoms, 24 k-points, bands at 1 k-point): 2.5 min on 16 vCPUs (Intel Xeon).", "Our DFT code, r²SCAN single point with band energies (25 atoms, 72 k-points, bands at 4 k-points): 15 s on 16 vCPUs (Intel Xeon).", "Our DFT code, r²SCAN DFPT Γ-point phonons, permittivity and Born charges with their ground state (25 atoms, 24 k-points, further k-points of its own for the field's response): 2.3 min on 16 vCPUs (Intel Xeon).", "pydefect, finite-size charge corrections, 23 runs: 2 to 6 s each on 4 vCPUs (AMD EPYC), summing to 70 s.", "Its runs, timed or not, include those on the perfect crystal, and the semilocal search for the defect's structures."]}}